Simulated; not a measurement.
{"formula": "NaAgCoBr4", "space_group": "I-4", "property": "effective masses", "method": {"name": "r²SCAN+U+rVV10 without spin–orbit coupling or phonons, as the bare bands' conductivity masses, averaged over each edge's carriers at 300 K", "program": "The DFT code and BoltzTraP2 26.3.1"}, "notes": ["A carrier's mass is the harmonic mean over directions.", "The distance to the next band is the least at one k-point, among the states within 0.1 eV of the edge.", "A density-of-states mass is that of one band with both spins which would hold as many carriers.", "The moments are held in their order, which a real crystal may have lost at 300 K. Another order, even of nearly the same energy, can halve or double a heavy mass.", "Values are capped at 50 mₑ. A heavier mass is only rough, and the interpolation's noise can make it far too light.", "These masses can depend strongly on the U, and with the same U two codes differed by a quarter in one of our tests. Real carriers in such a crystal may hop as small polarons, which are left out.", "Coordinates of k are in the reciprocal axes of the conventional cell.", "The remaining notes are on the crystal's structure and ground state.", "In our tests on five chlorides and bromides, the gap in r²SCAN with a U was up to 1.5 eV too narrow.", "r²SCAN+U+rVV10 can choose the wrong magnetic order, or give one to a crystal that really has none."], "caution": "Some of these results are doubtful; see the notes after them.", "values": {"electron_mass_mₑ": 17, "electron_masses_by_direction_mₑ": {"in the ab plane": 12, "along c": "over 50"}, "electron_density_of_states_mass_mₑ": 14, "effective_density_of_conduction_states_at_300_K_per_cm3": 1.3e+21, "conduction_bottom_at": "zone-boundary point k = (0.5, 0, 0.5)", "distance_to_the_next_conduction_band_of_its_spin_eV": 0.0, "distance_to_the_conduction_bottom_of_the_other_spin_eV": 0.64, "hole_mass_mₑ": 3.3, "hole_masses_by_direction_mₑ": {"in the ab plane": 3.5, "along c": 2.9}, "hole_density_of_states_mass_mₑ": 1.8, "effective_density_of_valence_states_at_300_K_per_cm3": 6.2e+19, "valence_top_at": "zone-boundary point k = (0, 0, 1)", "distance_to_the_next_valence_band_of_its_spin_eV": 0.54, "distance_to_the_valence_top_of_the_other_spin_eV": 0.06}, "structure": {"cell": {"a": 6.915, "c": 8.651}, "sites": [["Na", "2a", 0, 0, 0], ["Ag", "2b", 0, 0, 0.5], ["Co", "2c", 0, 0.5, 0.25], ["Br", "8g", 0.2233, 0.2604, 0.3538]], "relaxed_in": "r²SCAN+U+rVV10 (U = 2.3 eV on Co)", "starting_structure": "a calculated one from the Alexandria database"}, "ground_state": {"method": "r²SCAN+U+rVV10", "program": "dft", "energy_above_hull_meV_per_atom": 81, "magnetic_order": "ferromagnetic", "kind_of_order_is_decided_in_this_method": false}, "notes_on_the_results": {"notes": ["Electrons, whose edge lies at the zone-boundary point k = (0.5, 0, 0.5): 11.9 mₑ in the ab plane and 120 along c, with a harmonic mean of 17.0. Their density-of-states mass, that of one band with both spins which would hold as many carriers as all their valleys do, is 14.0 mₑ. At the edge's own wavevector, the next band of its spin lies 0.12 eV higher. Among the states within 0.1 eV of the edge, that vertical distance falls to zero. The other spin's edge lies about 0.64 eV higher.", "The remaining notes are on the crystal's structure and ground state.", "The crystal's relaxation moved far from the starting structure.", "The magnetic order is undecided, since the lowest states are too close to rank with confidence.", "The gap depends on the order: in r²SCAN+U+rVV10 and on the same k-points, another state, with opposed spins and no net moment, has a gap that is 0.06 eV wider."], "on_the_method": {"known_error": "We have no test on magnets or on bands as narrow as its electrons' and holes', whose masses depend strongly on the functional and the U, and whose real carriers often hop as small polarons."}}, "run_times": {"this_property": ["r²SCAN+U+rVV10 single point with band energies, 4 runs (7 atoms, 192 k-points, spin-polarised): from 16 s (bands at 46 k-points) to 55 s (bands at 320 k-points) on 16 vCPUs, summing to 2.2 min.", "BoltzTraP2, band interpolation and Boltzmann transport (7 atoms, 5 bands, 250 irreducible k-points): 7 s on 4 vCPUs (AMD EPYC).", "Together these used 36 vCPU-minutes."]}}